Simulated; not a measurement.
{"formula": "Tl2AlF5", "space_group": "Cmcm", "property": "orbital make-up of the electronic states", "method": {"name": "r²SCAN, with Löwdin's projections of the states", "program": "our DFT code", "known_error": "In our tests on 61 crystals, our DFT code and VASP agreed within 0.05 eV on a centre and 1 point on a share nine times in ten, but another choice of orbitals often changes a share by 10 to 60% of itself, and typically moves a centre by 0.1 eV, or by 0.3 for an early metal's d and 0.7 for a metal's p."}, "notes": ["Our DFT code projects the states on free atoms' orbitals, made orthogonal by Löwdin's method, and our own script averages over energy, so counts and shares are approximate.", "A shell's centre is the mean energy of the middle 80% of its filled states, over all its element's atoms, and its marks are the means around their 10% and 90% points. Its count includes its share of the bonds, so a formally empty shell has one too.", "What a shell has below the lowest energy that is counted, as in the 2s bands of N, O and F, is left out, so its count can be short.", "Energies are from the valence-band top, and states are counted down to −12 eV, or −17 for Tl 6s. A shell may have gaps between its marks, so its centre is a mean and needn't be a level. Weight in a distant band can pull a mark far out, and the centre too.", "The shares of the highest filled and the lowest empty state are means over any states that are degenerate with them. Those within 0.3 eV can differ, since a flatter band nearby can outweigh that state.", "The rest of the states lies in shells that aren't named, such as most elements' outer s, or in no orbital, as between the atoms.", "These states are calculated without spin–orbit coupling, which would split Tl 6p.", "The remaining notes are on the crystal's structure and ground state.", "Without spin–orbit coupling, the gap in r²SCAN of a halide of Tl or Pb is typically about 10% too narrow.", "With spin–orbit coupling a gap in r²SCAN is usually too narrow, so it needn't be nearer the real one than the gap without."], "caution": "The crystal's structure or ground state is in some doubt; see the notes after the results.", "values": {"filled_shells": {"Tl 6s": {"electrons_per_atom": 1.8, "centre_eV": -1.84, "lower_mark_eV": -4.6, "upper_mark_eV": -0.3}, "Tl 6p": {"electrons_per_atom": 0.4, "centre_eV": -3.03, "lower_mark_eV": -4.4, "upper_mark_eV": -1.4}, "Al 3p": {"electrons_per_atom": 0.6, "centre_eV": -4.49, "lower_mark_eV": -6.1, "upper_mark_eV": -3.2}, "F 2p": {"electrons_per_atom": 5.7, "centre_eV": -2.92, "lower_mark_eV": -5.0, "upper_mark_eV": -1.4}}, "shares_within_0.3_eV_of_the_valence_band_top_percent": {"Tl 6s": 60, "F 2p": 39, "Tl 6p": 1, "the rest": 1}, "shares_within_0.3_eV_of_the_conduction_band_bottom_percent": {"Tl 6p": 88, "F 2p": 6, "Tl 6s": 1, "the rest": 5}, "shares_of_the_highest_filled_state_percent": {"Tl 6s": 60, "F 2p": 39}, "shares_of_the_lowest_empty_state_percent": {"Tl 6p": 88, "F 2p": 7, "the rest": 5}}, "structure": {"cell": {"a": 8.831, "b": 8.831, "c": 7.456}, "sites": [["Tl", "8g", 0.2494, 0.252, 0.25], ["Al", "4a", 0, 0, 0], ["F", "4c", 0, 0.0042, 0.25], ["F", "8e", 0.203, 0, 0], ["F", "8f", 0, 0.203, 0.5048]], "relaxed_in": "r²SCAN", "starting_structure": "a measured one from the Crystallography Open Database"}, "ground_state": {"method": "r²SCAN", "program": "our DFT code", "energy_above_hull_meV_per_atom": 12, "magnetic_order": "none"}, "notes_on_the_results": {"notes": ["The remaining notes are on the crystal's structure and ground state.", "The crystal's relaxation moved far from the starting structure.", "Its volume ends 6% smaller and its cell's b ends 12% shorter than in the measured structure from which it began, which is beyond the usual error.", "The crystal's structure is within 0.1 Å of space group P4/mmm."]}, "run_times": {"this_property": ["Our DFT code, r²SCAN single point with density of states (16 atoms, 4×4×4 k-mesh, 648-point k-mesh for the density of states): 17 s on 16 vCPUs (AMD EPYC)."]}}